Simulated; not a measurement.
{"series": "A molecule breaks one of a surface atom's bonds (the etchant: HCl; the proton's relay: none; the surface: Si(100)-(2×1), with one H on each dimer atom; the site: 1; the bond: to *SiH (a dimer bond); the atom's bonds to the solid: 3)", "what_changes": "the atom's end groups", "about": "These values are gathered from the members' own records, and the series may have further members that aren't given here. A pair of members is compared in the methods that have both. The methods disagree on it if two put it in opposite orders, each by more than any stated margin, and it's otherwise too close to tell if one is within that margin. Signs are counted likewise. A percentage is null where the mean size is within the margin. Agreement between methods doesn't show that they're right.", "quantities": [{"quantity": "the barrier from the lowest earlier minimum on the surface to the saddle, in eV", "methods_and_checks": [{"for": ["Cl"], "about": "Plane-wave PAW DFT on slabs in the DFT code, with no zero-point terms. A learned potential proposed the structures, r²SCAN+rVV10 converged them, and any other method is a single point on those. Where 17 saddles from the same search were set against experiments, mostly for small molecules on silicon and metals, r²SCAN+rVV10's energy from the gas was off by 0.38 eV on average (70% of their mean size), and too low in 16. Against seven measured activation energies of eliminations from silanes, halodisilanes and germanes in the gas, r²SCAN+rVV10 with zero-point terms was off by 0.18 eV on average (8%), and missed our mark on the changes between like reactions (0.28 eV off, or about 100% of their mean size). On those molecules ωB97M-V (7%) and CCSD(T) (5%) met our marks. The highest step of one atom's removal didn't predict the measured activation energies of eight whole etches of Si and SiO₂, and missed our mark. Three of those, all by halogens or their atoms, had a stage for which no path to a stable product was found, and the other five were off by 0.8 eV on average (about 80%). RPBE has no dispersion term, so can put a state that dispersion binds, as it does a large adsorbed molecule, far too high. The methods' agreement is therefore also counted without it."}, {"for": ["F", "H"], "about": "Plane-wave PAW DFT on slabs in the DFT code, with no zero-point terms. A learned potential proposed the structures, r²SCAN+rVV10 converged them, and any other method is a single point on those. Where 17 saddles from the same search were set against experiments, mostly for small molecules on silicon and metals, r²SCAN+rVV10's energy from the gas was off by 0.38 eV on average (70% of their mean size), and too low in 16. Against seven measured activation energies of eliminations from silanes, halodisilanes and germanes in the gas, r²SCAN+rVV10 with zero-point terms was off by 0.18 eV on average (8%), and missed our mark on the changes between like reactions (0.28 eV off, or about 100% of their mean size). On those molecules ωB97M-V (7%) and CCSD(T) (5%) met our marks. The highest step of one atom's removal didn't predict the measured activation energies of eight whole etches of Si and SiO₂, and missed our mark. Three of those, all by halogens or their atoms, had a stage for which no path to a stable product was found, and the other five were off by 0.8 eV on average (about 80%). RPBE has no dispersion term, so can put a state that dispersion binds, as it does a large adsorbed molecule, far too high. The methods' agreement is therefore also counted without it. A value “on a cluster” is a hybrid's on the slab, corrected to the named method on a cluster that is cut from it, and so isn't independent of that hybrid's."}], "members": [{"member": "Cl", "note": "No path was found."}, {"member": "F", "note": "Its own record lists a doubt.", "r²SCAN+rVV10": 1.33, "CCSD(T) on a cluster": 1.63, "HSE06-D3(BJ)": 1.47, "rev-vdW-DF2": 1.24, "RPBE": 1.52, "ωB97M-V": 1.57}, {"member": "H", "note": "Its own record lists a doubt.", "r²SCAN+rVV10": 1.31, "CCSD(T) on a cluster": 1.58, "HSE06-D3(BJ)": 1.42, "rev-vdW-DF2": 1.21, "RPBE": 1.52, "ωB97M-V": 1.51}], "agreement": {"margin": 0.03, "all methods but CCSD(T) on a cluster and RPBE": {"on_each_member's_sign": {"agree": 2, "disagree": 0}, "on_each_pair's_order": {"agree": 0, "disagree": 0, "too_close_to_tell": 1}}, "all methods": {"on_each_member's_sign": {"agree": 2, "disagree": 0}, "on_each_pair's_order": {"agree": 0, "disagree": 0, "too_close_to_tell": 1}}, "HSE06-D3(BJ) against r²SCAN+rVV10": {"on_each_member's_sign": {"agree": 2, "disagree": 0}, "on_each_pair's_order": {"agree": 0, "disagree": 0, "too_close_to_tell": 1}, "mean_difference": 0.125, "mean_absolute_difference_as_percent_of_the_mean_size": 9.5, "mean_absolute_difference_in_changes_between_members_as_percent_of_their_mean_size": null}, "rev-vdW-DF2 against r²SCAN+rVV10": {"on_each_member's_sign": {"agree": 2, "disagree": 0}, "on_each_pair's_order": {"agree": 0, "disagree": 0, "too_close_to_tell": 1}, "mean_difference": -0.095, "mean_absolute_difference_as_percent_of_the_mean_size": 7.2, "mean_absolute_difference_in_changes_between_members_as_percent_of_their_mean_size": null}, "ωB97M-V against r²SCAN+rVV10": {"on_each_member's_sign": {"agree": 2, "disagree": 0}, "on_each_pair's_order": {"agree": 0, "disagree": 0, "too_close_to_tell": 1}, "mean_difference": 0.22, "mean_absolute_difference_as_percent_of_the_mean_size": 16.7, "mean_absolute_difference_in_changes_between_members_as_percent_of_their_mean_size": null}, "CCSD(T) on a cluster against r²SCAN+rVV10": {"on_each_member's_sign": {"agree": 2, "disagree": 0}, "on_each_pair's_order": {"agree": 0, "disagree": 0, "too_close_to_tell": 1}, "mean_difference": 0.285, "mean_absolute_difference_as_percent_of_the_mean_size": 21.6, "mean_absolute_difference_in_changes_between_members_as_percent_of_their_mean_size": null}, "RPBE against r²SCAN+rVV10": {"on_each_member's_sign": {"agree": 2, "disagree": 0}, "on_each_pair's_order": {"agree": 0, "disagree": 0, "too_close_to_tell": 1}, "mean_difference": 0.2, "mean_absolute_difference_as_percent_of_the_mean_size": 15.2, "mean_absolute_difference_in_changes_between_members_as_percent_of_their_mean_size": null}}}, {"quantity": "the largest rise on the whole way from the reactants to the products, any desorption included, in eV", "methods_and_checks": [{"for": ["Cl"], "about": "Plane-wave PAW DFT on slabs in the DFT code, with no zero-point terms. A learned potential proposed the structures, r²SCAN+rVV10 converged them, and any other method is a single point on those. Where 17 saddles from the same search were set against experiments, mostly for small molecules on silicon and metals, r²SCAN+rVV10's energy from the gas was off by 0.38 eV on average (70% of their mean size), and too low in 16. Against seven measured activation energies of eliminations from silanes, halodisilanes and germanes in the gas, r²SCAN+rVV10 with zero-point terms was off by 0.18 eV on average (8%), and missed our mark on the changes between like reactions (0.28 eV off, or about 100% of their mean size). On those molecules ωB97M-V (7%) and CCSD(T) (5%) met our marks. The highest step of one atom's removal didn't predict the measured activation energies of eight whole etches of Si and SiO₂, and missed our mark. Three of those, all by halogens or their atoms, had a stage for which no path to a stable product was found, and the other five were off by 0.8 eV on average (about 80%). RPBE has no dispersion term, so can put a state that dispersion binds, as it does a large adsorbed molecule, far too high. The methods' agreement is therefore also counted without it."}, {"for": ["F", "H"], "about": "Plane-wave PAW DFT on slabs in the DFT code, with no zero-point terms. A learned potential proposed the structures, r²SCAN+rVV10 converged them, and any other method is a single point on those. Where 17 saddles from the same search were set against experiments, mostly for small molecules on silicon and metals, r²SCAN+rVV10's energy from the gas was off by 0.38 eV on average (70% of their mean size), and too low in 16. Against seven measured activation energies of eliminations from silanes, halodisilanes and germanes in the gas, r²SCAN+rVV10 with zero-point terms was off by 0.18 eV on average (8%), and missed our mark on the changes between like reactions (0.28 eV off, or about 100% of their mean size). On those molecules ωB97M-V (7%) and CCSD(T) (5%) met our marks. The highest step of one atom's removal didn't predict the measured activation energies of eight whole etches of Si and SiO₂, and missed our mark. Three of those, all by halogens or their atoms, had a stage for which no path to a stable product was found, and the other five were off by 0.8 eV on average (about 80%). RPBE has no dispersion term, so can put a state that dispersion binds, as it does a large adsorbed molecule, far too high. The methods' agreement is therefore also counted without it. A value “on a cluster” is a hybrid's on the slab, corrected to the named method on a cluster that is cut from it, and so isn't independent of that hybrid's."}], "members": [{"member": "Cl", "note": "No path was found."}, {"member": "F", "note": "Its own record lists a doubt.", "r²SCAN+rVV10": 1.33, "CCSD(T) on a cluster": 1.63, "HSE06-D3(BJ)": 1.47, "rev-vdW-DF2": 1.24, "RPBE": 1.55, "ωB97M-V": 1.57}, {"member": "H", "note": "Its own record lists a doubt.", "r²SCAN+rVV10": 1.31, "CCSD(T) on a cluster": 1.58, "HSE06-D3(BJ)": 1.42, "rev-vdW-DF2": 1.21, "RPBE": 1.59, "ωB97M-V": 1.51}], "agreement": {"margin": 0.03, "all methods but CCSD(T) on a cluster and RPBE": {"on_each_member's_sign": {"agree": 2, "disagree": 0}, "on_each_pair's_order": {"agree": 0, "disagree": 0, "too_close_to_tell": 1}}, "all methods": {"on_each_member's_sign": {"agree": 2, "disagree": 0}, "on_each_pair's_order": {"agree": 0, "disagree": 1}}, "HSE06-D3(BJ) against r²SCAN+rVV10": {"on_each_member's_sign": {"agree": 2, "disagree": 0}, "on_each_pair's_order": {"agree": 0, "disagree": 0, "too_close_to_tell": 1}, "mean_difference": 0.125, "mean_absolute_difference_as_percent_of_the_mean_size": 9.5, "mean_absolute_difference_in_changes_between_members_as_percent_of_their_mean_size": null}, "rev-vdW-DF2 against r²SCAN+rVV10": {"on_each_member's_sign": {"agree": 2, "disagree": 0}, "on_each_pair's_order": {"agree": 0, "disagree": 0, "too_close_to_tell": 1}, "mean_difference": -0.095, "mean_absolute_difference_as_percent_of_the_mean_size": 7.2, "mean_absolute_difference_in_changes_between_members_as_percent_of_their_mean_size": null}, "ωB97M-V against r²SCAN+rVV10": {"on_each_member's_sign": {"agree": 2, "disagree": 0}, "on_each_pair's_order": {"agree": 0, "disagree": 0, "too_close_to_tell": 1}, "mean_difference": 0.22, "mean_absolute_difference_as_percent_of_the_mean_size": 16.7, "mean_absolute_difference_in_changes_between_members_as_percent_of_their_mean_size": null}, "CCSD(T) on a cluster against r²SCAN+rVV10": {"on_each_member's_sign": {"agree": 2, "disagree": 0}, "on_each_pair's_order": {"agree": 0, "disagree": 0, "too_close_to_tell": 1}, "mean_difference": 0.285, "mean_absolute_difference_as_percent_of_the_mean_size": 21.6, "mean_absolute_difference_in_changes_between_members_as_percent_of_their_mean_size": null}, "RPBE against r²SCAN+rVV10": {"on_each_member's_sign": {"agree": 2, "disagree": 0}, "on_each_pair's_order": {"agree": 0, "disagree": 0, "too_close_to_tell": 1}, "mean_absolute_difference_as_percent_of_the_mean_size": 18.9, "mean_absolute_difference_in_changes_between_members_as_percent_of_their_mean_size": null}}}, {"quantity": "the saddle's energy from the gas, in eV", "methods_and_checks": [{"for": ["Cl"], "about": "Plane-wave PAW DFT on slabs in the DFT code, with no zero-point terms. A learned potential proposed the structures, r²SCAN+rVV10 converged them, and any other method is a single point on those. Where 17 saddles from the same search were set against experiments, mostly for small molecules on silicon and metals, r²SCAN+rVV10's energy from the gas was off by 0.38 eV on average (70% of their mean size), and too low in 16. Against seven measured activation energies of eliminations from silanes, halodisilanes and germanes in the gas, r²SCAN+rVV10 with zero-point terms was off by 0.18 eV on average (8%), and missed our mark on the changes between like reactions (0.28 eV off, or about 100% of their mean size). On those molecules ωB97M-V (7%) and CCSD(T) (5%) met our marks. The highest step of one atom's removal didn't predict the measured activation energies of eight whole etches of Si and SiO₂, and missed our mark. Three of those, all by halogens or their atoms, had a stage for which no path to a stable product was found, and the other five were off by 0.8 eV on average (about 80%). RPBE has no dispersion term, so can put a state that dispersion binds, as it does a large adsorbed molecule, far too high. The methods' agreement is therefore also counted without it."}, {"for": ["F", "H"], "about": "Plane-wave PAW DFT on slabs in the DFT code, with no zero-point terms. A learned potential proposed the structures, r²SCAN+rVV10 converged them, and any other method is a single point on those. Where 17 saddles from the same search were set against experiments, mostly for small molecules on silicon and metals, r²SCAN+rVV10's energy from the gas was off by 0.38 eV on average (70% of their mean size), and too low in 16. Against seven measured activation energies of eliminations from silanes, halodisilanes and germanes in the gas, r²SCAN+rVV10 with zero-point terms was off by 0.18 eV on average (8%), and missed our mark on the changes between like reactions (0.28 eV off, or about 100% of their mean size). On those molecules ωB97M-V (7%) and CCSD(T) (5%) met our marks. The highest step of one atom's removal didn't predict the measured activation energies of eight whole etches of Si and SiO₂, and missed our mark. Three of those, all by halogens or their atoms, had a stage for which no path to a stable product was found, and the other five were off by 0.8 eV on average (about 80%). RPBE has no dispersion term, so can put a state that dispersion binds, as it does a large adsorbed molecule, far too high. The methods' agreement is therefore also counted without it. A value “on a cluster” is a hybrid's on the slab, corrected to the named method on a cluster that is cut from it, and so isn't independent of that hybrid's."}], "members": [{"member": "Cl", "note": "No path was found."}, {"member": "F", "note": "Its own record lists a doubt.", "r²SCAN+rVV10": 1.1, "CCSD(T) on a cluster": 1.4, "HSE06-D3(BJ)": 1.22, "rev-vdW-DF2": 1.03, "RPBE": 1.55, "ωB97M-V": 1.33}, {"member": "H", "note": "Its own record lists a doubt.", "r²SCAN+rVV10": 1.18, "CCSD(T) on a cluster": 1.44, "HSE06-D3(BJ)": 1.26, "rev-vdW-DF2": 1.08, "RPBE": 1.59, "ωB97M-V": 1.36}], "agreement": {"margin": 0.03, "all methods but CCSD(T) on a cluster and RPBE": {"on_each_member's_sign": {"agree": 2, "disagree": 0}, "on_each_pair's_order": {"agree": 0, "disagree": 0, "too_close_to_tell": 1}}, "all methods": {"on_each_member's_sign": {"agree": 2, "disagree": 0}, "on_each_pair's_order": {"agree": 0, "disagree": 0, "too_close_to_tell": 1}}, "HSE06-D3(BJ) against r²SCAN+rVV10": {"on_each_member's_sign": {"agree": 2, "disagree": 0}, "on_each_pair's_order": {"agree": 1, "disagree": 0}, "mean_difference": 0.1, "mean_absolute_difference_as_percent_of_the_mean_size": 8.8, "mean_absolute_difference_in_changes_between_members_as_percent_of_their_mean_size": 50.0}, "rev-vdW-DF2 against r²SCAN+rVV10": {"on_each_member's_sign": {"agree": 2, "disagree": 0}, "on_each_pair's_order": {"agree": 1, "disagree": 0}, "mean_difference": -0.085, "mean_absolute_difference_as_percent_of_the_mean_size": 7.5, "mean_absolute_difference_in_changes_between_members_as_percent_of_their_mean_size": 37.5}, "ωB97M-V against r²SCAN+rVV10": {"on_each_member's_sign": {"agree": 2, "disagree": 0}, "on_each_pair's_order": {"agree": 0, "disagree": 0, "too_close_to_tell": 1}, "mean_difference": 0.205, "mean_absolute_difference_as_percent_of_the_mean_size": 18.0, "mean_absolute_difference_in_changes_between_members_as_percent_of_their_mean_size": 62.5}, "CCSD(T) on a cluster against r²SCAN+rVV10": {"on_each_member's_sign": {"agree": 2, "disagree": 0}, "on_each_pair's_order": {"agree": 1, "disagree": 0}, "mean_difference": 0.28, "mean_absolute_difference_as_percent_of_the_mean_size": 24.6, "mean_absolute_difference_in_changes_between_members_as_percent_of_their_mean_size": 50.0}, "RPBE against r²SCAN+rVV10": {"on_each_member's_sign": {"agree": 2, "disagree": 0}, "on_each_pair's_order": {"agree": 1, "disagree": 0}, "mean_difference": 0.43, "mean_absolute_difference_as_percent_of_the_mean_size": 37.7, "mean_absolute_difference_in_changes_between_members_as_percent_of_their_mean_size": 50.0}}}, {"quantity": "the reaction energy, in eV", "methods_and_checks": [{"for": ["Cl"], "about": "Plane-wave PAW DFT on slabs in the DFT code, with no zero-point terms. A learned potential proposed the structures, r²SCAN+rVV10 converged them, and any other method is a single point on those. Where 17 saddles from the same search were set against experiments, mostly for small molecules on silicon and metals, r²SCAN+rVV10's energy from the gas was off by 0.38 eV on average (70% of their mean size), and too low in 16. Against seven measured activation energies of eliminations from silanes, halodisilanes and germanes in the gas, r²SCAN+rVV10 with zero-point terms was off by 0.18 eV on average (8%), and missed our mark on the changes between like reactions (0.28 eV off, or about 100% of their mean size). On those molecules ωB97M-V (7%) and CCSD(T) (5%) met our marks. The highest step of one atom's removal didn't predict the measured activation energies of eight whole etches of Si and SiO₂, and missed our mark. Three of those, all by halogens or their atoms, had a stage for which no path to a stable product was found, and the other five were off by 0.8 eV on average (about 80%). RPBE has no dispersion term, so can put a state that dispersion binds, as it does a large adsorbed molecule, far too high. The methods' agreement is therefore also counted without it."}, {"for": ["F", "H"], "about": "Plane-wave PAW DFT on slabs in the DFT code, with no zero-point terms. A learned potential proposed the structures, r²SCAN+rVV10 converged them, and any other method is a single point on those. Where 17 saddles from the same search were set against experiments, mostly for small molecules on silicon and metals, r²SCAN+rVV10's energy from the gas was off by 0.38 eV on average (70% of their mean size), and too low in 16. Against seven measured activation energies of eliminations from silanes, halodisilanes and germanes in the gas, r²SCAN+rVV10 with zero-point terms was off by 0.18 eV on average (8%), and missed our mark on the changes between like reactions (0.28 eV off, or about 100% of their mean size). On those molecules ωB97M-V (7%) and CCSD(T) (5%) met our marks. The highest step of one atom's removal didn't predict the measured activation energies of eight whole etches of Si and SiO₂, and missed our mark. Three of those, all by halogens or their atoms, had a stage for which no path to a stable product was found, and the other five were off by 0.8 eV on average (about 80%). RPBE has no dispersion term, so can put a state that dispersion binds, as it does a large adsorbed molecule, far too high. The methods' agreement is therefore also counted without it. A value “on a cluster” is a hybrid's on the slab, corrected to the named method on a cluster that is cut from it, and so isn't independent of that hybrid's."}], "members": [{"member": "Cl", "note": "Its own record lists a doubt.", "r²SCAN+rVV10": -0.76, "HSE06-D3(BJ)": -0.76, "rev-vdW-DF2": -0.69, "RPBE": 0.04, "ωB97M-V": -0.9}, {"member": "F", "note": "Its own record lists a doubt.", "r²SCAN+rVV10": -1.12, "CCSD(T) on a cluster": -1.14, "HSE06-D3(BJ)": -1.06, "rev-vdW-DF2": -1.02, "RPBE": -0.44, "ωB97M-V": -1.22}, {"member": "H", "note": "Its own record lists a doubt.", "r²SCAN+rVV10": -0.94, "CCSD(T) on a cluster": -0.94, "HSE06-D3(BJ)": -0.93, "rev-vdW-DF2": -0.89, "RPBE": -0.43, "ωB97M-V": -1.02}], "agreement": {"margin": 0.03, "all methods but RPBE and CCSD(T) on a cluster": {"on_each_member's_sign": {"agree": 3, "disagree": 0}, "on_each_pair's_order": {"agree": 3, "disagree": 0}}, "all methods": {"on_each_member's_sign": {"agree": 2, "disagree": 1}, "on_each_pair's_order": {"agree": 2, "disagree": 0, "too_close_to_tell": 1}}, "HSE06-D3(BJ) against r²SCAN+rVV10": {"on_each_member's_sign": {"agree": 3, "disagree": 0}, "on_each_pair's_order": {"agree": 3, "disagree": 0}, "mean_difference": 0.0233, "mean_absolute_difference_as_percent_of_the_mean_size": 2.5, "mean_absolute_difference_in_changes_between_members_as_percent_of_their_mean_size": 16.7}, "rev-vdW-DF2 against r²SCAN+rVV10": {"on_each_member's_sign": {"agree": 3, "disagree": 0}, "on_each_pair's_order": {"agree": 3, "disagree": 0}, "mean_difference": 0.0733, "mean_absolute_difference_as_percent_of_the_mean_size": 7.8, "mean_absolute_difference_in_changes_between_members_as_percent_of_their_mean_size": 13.9}, "ωB97M-V against r²SCAN+rVV10": {"on_each_member's_sign": {"agree": 3, "disagree": 0}, "on_each_pair's_order": {"agree": 3, "disagree": 0}, "mean_difference": -0.107, "mean_absolute_difference_as_percent_of_the_mean_size": 11.3, "mean_absolute_difference_in_changes_between_members_as_percent_of_their_mean_size": 16.7}, "RPBE against r²SCAN+rVV10": {"on_each_member's_sign": {"agree": 2, "disagree": 1}, "on_each_pair's_order": {"agree": 2, "disagree": 0, "too_close_to_tell": 1}, "mean_difference": 0.663, "mean_absolute_difference_as_percent_of_the_mean_size": 70.6, "mean_absolute_difference_in_changes_between_members_as_percent_of_their_mean_size": 80.6}, "CCSD(T) on a cluster against r²SCAN+rVV10": {"on_each_member's_sign": {"agree": 2, "disagree": 0}, "on_each_pair's_order": {"agree": 1, "disagree": 0}, "mean_difference": -0.01, "mean_absolute_difference_as_percent_of_the_mean_size": 1.0, "mean_absolute_difference_in_changes_between_members_as_percent_of_their_mean_size": 11.1}}}, {"quantity": "the adsorption energy, in eV", "methods_and_checks": ["Plane-wave PAW DFT on slabs in the DFT code, with no zero-point terms. A learned potential proposed the structures, r²SCAN+rVV10 converged them, and any other method is a single point on those. Where 17 saddles from the same search were set against experiments, mostly for small molecules on silicon and metals, r²SCAN+rVV10's energy from the gas was off by 0.38 eV on average (70% of their mean size), and too low in 16. Against seven measured activation energies of eliminations from silanes, halodisilanes and germanes in the gas, r²SCAN+rVV10 with zero-point terms was off by 0.18 eV on average (8%), and missed our mark on the changes between like reactions (0.28 eV off, or about 100% of their mean size). On those molecules ωB97M-V (7%) and CCSD(T) (5%) met our marks. The highest step of one atom's removal didn't predict the measured activation energies of eight whole etches of Si and SiO₂, and missed our mark. Three of those, all by halogens or their atoms, had a stage for which no path to a stable product was found, and the other five were off by 0.8 eV on average (about 80%). RPBE has no dispersion term, so can put a state that dispersion binds, as it does a large adsorbed molecule, far too high. The methods' agreement is therefore also counted without it. A value “on a cluster” is a hybrid's on the slab, corrected to the named method on a cluster that is cut from it, and so isn't independent of that hybrid's."], "members": [{"member": "F", "note": "Its own record lists a doubt.", "rev-vdW-DF2": -0.22, "RPBE": 0.03}, {"member": "H", "note": "Its own record lists a doubt.", "r²SCAN+rVV10": -0.13, "RPBE": 0.08}]}]}